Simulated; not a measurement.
{"formula": "Co3GaN", "space_group": "Pm-3m", "property": "magnetic ground state among collinear orders", "method": {"name": "r²SCAN", "program": "dft", "known_error": "On metals of V to Ni other than oxides and halides in our tests, it told rightly whether a magnet has a net moment or is an antiferromagnet in 82 of 96, made strong magnets' net moments 14% too large on average, and gave moments to 13 of 22 that have no magnetic order. Its competing phases and elements may have used any of our builds. Put on one zero, their energies agreed within 0.13 meV per atom in nine of ten, but about one magnetic run in fifty ended in another state."}, "notes": ["The moments are spins alone, and a site's is that within a sphere whose radius is about 0.4 of its atom's shortest bond.", "Moments that are too large can reverse the polarisation's sign, as they do in iron.", "In our tests r²SCAN made most magnetic metals' net moments too large, a few by over half. A weak moment can be several times too large, and even a large one may not be real.", "r²SCAN puts the magnetic metals Cr, Fe and Co too low in energy beside many of their compounds, so this crystal's energy above the hull may be too high."], "caution": "Some of these results are doubtful; see the notes after them.", "structure": {"cell": {"a": 3.722}, "sites": [["Co", "3c", 0, 0.5, 0.5], ["Ga", "1a", 0, 0, 0], ["N", "1b", 0.5, 0.5, 0.5]], "relaxed_in": "r²SCAN", "starting_structure": "a calculated one from the Alexandria database"}, "values": {"magnetic_order": "ferromagnetic", "kind_of_order_is_decided_in_this_method": true, "net_moment_μB_per_formula_unit": 3.23, "magnetisation_T": 0.73, "site_moments_μB": {"Co": 1.05, "Ga": -0.04, "N": 0.15}, "spin_polarisation_at_fermi_level_percent": -48, "list_of_orders": [{"order": "parallel spins", "energy_meV_per_magnetic_atom": 0}, {"order": "spins opposed in 1/4 of the Co–Co pairs at 2.63 Å and half of the bridged Co–Co pairs at 3.72 Å", "energy_meV_per_magnetic_atom": 86}, {"order": "spins opposed in 1/3 of the Co–Co pairs at 2.63 Å and 1/3 of the bridged Co–Co pairs at 3.72 Å", "energy_meV_per_magnetic_atom": 88}, {"order": "spins opposed in half of the Co–Co pairs at 2.63 Å and all of the bridged Co–Co pairs at 3.72 Å (0.8 μB on Co)", "energy_meV_per_magnetic_atom": 102}]}, "ground_state": {"method": "r²SCAN", "program": "dft", "energy_above_hull_meV_per_atom": 180}, "notes_on_the_results": {"notes": ["By their coarse meshes of k-points, the list's energies can be several meV off.", "The polarisation is averaged over about 0.1 eV, and is negative since it favours the minority spin.", "The pairs that N bridges at over 140° are Co–N–Co at 3.72 Å (180°).", "This is the lowest state found from eight collinear starts. The list's distances and energies, per Co, are from rougher runs with fewer k-points, on the structure relaxed from parallel spins. With the two compared states relaxed and with the full k-points, the best other state (spins opposed in 1/3 of the Co–Co pairs at 2.63 Å and 1/3 of bridged Co–Co at 3.72 Å) lies 82 meV per Co higher. The list leaves out further states, from +108 up."]}}